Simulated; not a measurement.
{"formula": "CuMn2O4", "space_group": "I4_1/amd", "property": "orbital make-up of the electronic states", "method": {"name": "r²SCAN+U (U = 1.7 eV on Mn), with Löwdin's projections of the states", "program": "our DFT code", "known_error": "In our tests on eleven compounds of Cr to Ni, VASP's U, which acts on other orbitals than our DFT code's, gave the d states 1 to 9 points more of the valence edge, in one made the lowest empty state another band's, and moved the d states' centre up by up to 0.4 eV and the anion's p down by up to 0.6 in the five where those were compared, while another choice of orbitals often changes a share by 10 to 60% of itself."}, "notes": ["Our DFT code projects the states on free atoms' orbitals, made orthogonal by Löwdin's method, and our own script averages over energy, so counts and shares are approximate.", "A shell's centre is the mean energy of the middle 80% of its filled states, over all its element's atoms, and its marks are the means around their 10% and 90% points. Its count includes its share of the bonds, so a formally empty shell has one too.", "What a shell has below the lowest energy that is counted, as in the 2s bands of N, O and F, is left out, so its count can be short.", "Energies are from the Fermi level, and states are counted down to −12 eV. A shell may have gaps between its marks, so its centre is a mean and needn't be a level. Weight in a distant band can pull a mark far out, and the centre too.", "The U lowers the filled states of the shell that it acts on and raises the empty ones, so these figures depend on its size.", "Densities of states are of both spins, and are converged to about 5%, except beside narrow peaks and in dips. Those at the Fermi level are averaged over about 0.1 eV, so beside a steep edge they take in its tail.", "The rest of the states lies in shells that aren't named, such as most elements' outer s, or in no orbital, as between the atoms. Most metals' empty p shells aren't projected on, so their neighbours' counts and shares take in part of that weight.", "The remaining notes are on the crystal's structure and ground state.", "r²SCAN binds monovalent Cu in oxides too weakly against divalent Cu and the metal, by about 0.1 eV for each Cu atom in our test against measurement. So it makes Cu₂O unstable against CuO and Cu, though the real one is stable.", "r²SCAN+U can choose the wrong magnetic order, or give one to a crystal that really has none.", "With a U, an order of the d orbitals can distort a crystal far more than it really does."], "caution": "The crystal's structure or ground state is in some doubt; see the notes after the results.", "values": {"filled_shells": {"Cu 3d": {"electrons_per_atom": 9.4, "centre_eV": -1.74, "lower_mark_eV": -4.6, "upper_mark_eV": -0.6}, "Mn 3d": {"electrons_per_atom": 4.9, "centre_eV": -4.58, "lower_mark_eV": -6.9, "upper_mark_eV": -1.8}, "O 2p": {"electrons_per_atom": 5.1, "centre_eV": -4.79, "lower_mark_eV": -6.8, "upper_mark_eV": -2.0}}, "states_at_the_fermi_level_per_eV_per_atom": 0.31, "mean_states_per_eV_per_atom_in_ranges_from_the_fermi_level": {"−1.5 to 0 eV": 0.64, "−0.3 to 0 eV": 0.45, "0 to 0.3 eV": 0.29, "0 to 1.5 eV": 0.26}, "shares_at_the_fermi_level_percent": {"O 2p": 41, "Cu 3d": 33, "Mn 3d": 23, "the rest": 3}, "states_at_the_fermi_level_per_eV_per_atom_of_its_element": {"Cu 3d": 0.71, "Mn 3d": 0.25, "O 2p": 0.22}}, "structure": {"origin_choice": 2, "cell": {"a": 5.797, "c": 8.796}, "sites": [["Cu", "4a", 0, 0.75, 0.125], ["Mn", "8d", 0, 0, 0.5], ["O", "16h", 0, 0.0261, 0.2574]], "relaxed_in": "r²SCAN+U (U = 1.7 eV on Mn)", "starting_structure": "a calculated one from the Materials Project"}, "ground_state": {"method": "r²SCAN+U", "program": "our DFT code", "energy_above_hull_meV_per_atom": 33, "magnetic_order": "ferrimagnetic", "kind_of_order_is_decided_in_this_method": false}, "notes_on_the_results": {"notes": ["Within 1.5 eV of the Fermi level the density of states, per eV and atom and averaged over about 0.1 eV, is highest (1.14) at −1.15 eV. It stays above half of that from −1.93 to −0.83 eV. Within 1.5 eV of the Fermi level it is lowest (0.049) at +0.60 eV.", "The remaining notes are on the crystal's structure and ground state.", "The crystal's relaxation began in space group Fd-3m with 14 atoms in the primitive cell, and didn't keep that symmetry.", "The electrons with a U may settle in several states, and this is the lowest that a search found in this cell.", "The crystal comes out as a metal with its U, which suits insulators: a U favours moments, and an order of charges or orbitals that would open a gap can be missed."]}, "run_times": {"this_property": ["Our DFT code, r²SCAN+U single point with density of states (14 atoms, 8×8×8 k-mesh, 15×15×15 k-mesh for the density of states, spin-polarised): 44 s on 16 vCPUs (AMD EPYC)."]}}